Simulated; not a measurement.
{"formula": "Ba2Zn2O2TeSe", "space_group": "P3m1", "property": "phonon spectrum", "method": {"name": "harmonic phonons by finite displacements in r²SCAN", "program": "Our DFT code for the forces and phonopy 4.13 for the interpolation, with our own scripts for the force constants and sums", "known_error": "In our tests of r²SCAN on insulators without moments, the highest optical frequency at Γ, without any longitudinal shift, was typically 1.3% from the measured one (91 crystals) and the entropy at 298 K 1.2% (62), with nine in ten within about 6 and 4%, but one soft polar mode was 30% too low."}, "notes": ["The force constants are from frozen waves at 4 distinct wavevectors, on a superlattice that is at least 8 Å across.", "The LO–TO splitting is from Born charges and ε∞ found by perturbation theory in our DFT code with r²SCAN.", "The optical frequencies at Γ are without the shift of the longitudinal modes.", "On a superlattice under 10 Å across the displacements may be off by 5% or more, since it has few of the long waves on which they rest.", "The sums over the modes are given whether or not the crystal survives to each temperature, and leave out anharmonicity and thermal expansion.", "An instability between the calculated wavevectors could be missed, as could a weak one to a uniform strain.", "The Debye temperature is that of a Debye spectrum with the same mean frequency, and can lie far from the usual one, which rests on the sound waves.", "The dispersion's lines are in the reciprocal axes of the conventional cell, and run from Γ up to the wave that doubles the primitive cell. A point with * is interpolated, which is least sure for the lowest branches, and can make a real mode imaginary. At ζ = 0 the longitudinal modes have their shift for that direction. On a superlattice under 10 Å across, a low mode with * can be off by half or more, as one was in our test of HfVGe.", "The values leave out spin–orbit coupling.", "The remaining notes are on the crystal's structure and ground state.", "The gap of an oxide of Zn, Cd, In or tetravalent Sn in r²SCAN is often half the real one.", "With spin–orbit coupling a gap in r²SCAN is usually too narrow, so it needn't be nearer the real one than the gap without."], "structure": {"cell": {"a": 4.248, "c": 12.517}, "sites": [["Ba", "1a", 0, 0, 0], ["Ba", "1b", "1/3", "2/3", 0.4819], ["Zn", "1c", "2/3", "1/3", 0.2711], ["Zn", "1c", "2/3", "1/3", 0.7892], ["O", "1c", "2/3", "1/3", 0.4217], ["O", "1c", "2/3", "1/3", 0.9403], ["Te", "1a", 0, 0, 0.7044], ["Se", "1b", "1/3", "2/3", 0.2038]], "relaxed_in": "r²SCAN", "starting_structure": "a calculated one from the Open Quantum Materials Database"}, "values": {"has_imaginary_modes": false, "highest_frequency_cm-1": 586, "optical_frequencies_at_gamma_cm-1": [42, 42, 63, 63, 77, 77, 78, 108, 121, 131, 131, 150, 150, 177, 183, 279, 279, 282, 282, 527, 583], "highest_longitudinal_frequency_at_gamma_cm-1": 586, "frequencies_at_zone_boundary_cm-1": {"A": [26, 26, 28, 28, 47, 49, 68, 68, 75, 75, 125, 131, 131, 140, 150, 150, 180, 182, 280, 280, 281, 281, 579, 586], "M": [46, 59, 64, 68, 85, 85, 95, 98, 102, 120, 127, 135, 144, 151, 152, 164, 185, 187, 266, 269, 346, 358, 503, 512], "L": [48, 56, 63, 68, 86, 86, 94, 97, 104, 118, 127, 135, 143, 151, 153, 164, 184, 187, 267, 269, 352, 353, 503, 512]}, "dispersion_cm-1": {"(ζ, 0, 0)": {"ζ = 0": [0, 0, 0, 43, 43, 63, 63, 77, 78, 78, 108, 121, 131, 140, 150, 167, 177, 183, 279, 282, 282, 349, 527, 583], "ζ = 1/8*": [23, 25, 43, 46, 57, 62, 68, 79, 86, 94, 102, 116, 130, 146, 150, 167, 178, 180, 278, 280, 306, 351, 524, 565], "ζ = 1/4*": [39, 47, 48, 65, 71, 76, 83, 86, 98, 108, 110, 119, 128, 150, 151, 162, 181, 182, 273, 275, 333, 354, 516, 534], "ζ = 3/8*": [45, 56, 60, 67, 81, 83, 92, 95, 102, 120, 127, 128, 132, 151, 155, 164, 182, 185, 269, 271, 344, 357, 507, 517], "ζ = 1/2": [46, 59, 64, 68, 85, 85, 95, 98, 102, 120, 127, 135, 144, 151, 152, 164, 185, 187, 266, 269, 346, 358, 503, 512]}, "(ζ, ζ, 0)": {"ζ = 0": [0, 0, 0, 43, 43, 63, 63, 77, 78, 78, 108, 121, 131, 140, 150, 167, 177, 183, 279, 282, 282, 349, 527, 583], "ζ = 1/6*": [51, 55, 59, 63, 70, 83, 87, 93, 98, 109, 112, 121, 132, 153, 153, 161, 181, 181, 276, 278, 335, 352, 513, 527], "ζ = 1/4*": [58, 66, 74, 78, 83, 87, 92, 105, 114, 116, 125, 130, 139, 150, 155, 161, 181, 181, 286, 290, 331, 341, 503, 512], "ζ = 1/3*": [61, 64, 77, 89, 89, 91, 103, 103, 123, 124, 128, 132, 141, 143, 152, 162, 180, 181, 309, 309, 316, 316, 499, 509], "ζ = 1/2": [46, 59, 64, 68, 85, 85, 95, 98, 102, 120, 127, 135, 144, 151, 152, 164, 185, 187, 266, 269, 346, 358, 503, 512]}, "(0, 0, ζ)": {"ζ = 0": [0, 0, 0, 42, 42, 63, 63, 77, 77, 79, 112, 131, 131, 147, 150, 150, 178, 184, 279, 279, 282, 282, 579, 586], "ζ = 1/8*": [7, 7, 12, 41, 41, 64, 64, 76, 77, 77, 114, 131, 131, 147, 150, 150, 178, 183, 279, 279, 282, 282, 579, 586], "ζ = 1/4*": [14, 14, 25, 38, 38, 65, 65, 68, 76, 76, 118, 131, 131, 145, 150, 150, 179, 183, 280, 280, 282, 282, 579, 586], "ζ = 3/8*": [21, 21, 33, 33, 36, 59, 67, 67, 76, 76, 123, 131, 131, 142, 150, 150, 179, 183, 280, 280, 281, 281, 579, 586], "ζ = 1/2": [26, 26, 28, 28, 47, 49, 68, 68, 75, 75, 125, 131, 131, 140, 150, 150, 180, 182, 280, 280, 281, 281, 579, 586]}}, "density_of_states": {"bin_width_cm-1": 40, "percent_of_modes": [2, 20, 22, 19, 12, 0, 6, 3, 8, 0, 0, 0, 6, 2, 0]}, "mean_frequency_cm-1": 178, "mean_frequency_by_element_cm-1": {"Ba": 98, "Zn": 145, "O": 353, "Te": 105, "Se": 125}, "debye_temperature_of_the_mean_frequency_K": 341, "widest_gap_cm-1": 141, "branch_groups": [{"branches": 16, "range_cm-1": [0, 167], "kinetic_energy_percent": {"Ba": 35, "Zn": 29, "Te": 17, "Se": 17}}, {"branches": 2, "range_cm-1": [177, 187], "kinetic_energy_percent": {"Zn": 53, "Ba": 15, "Se": 14, "Te": 12}}, {"branches": 4, "range_cm-1": [266, 358], "kinetic_energy_percent": {"O": 95}}, {"branches": 2, "range_cm-1": [499, 586], "kinetic_energy_percent": {"O": 86, "Zn": 13}}], "zero_point_energy_meV_per_atom": 33.1, "vibrational_free_energy_meV_per_atom": {"50 K": 32, "100 K": 27, "200 K": 6, "298 K": -27, "600 K": -168, "1000 K": -413}, "vibrational_entropy_J_per_K_mol_atoms": {"50 K": 5.2, "100 K": 14.0, "200 K": 27.0, "298 K": 35.8, "600 K": 52.5, "1000 K": 65.0}, "isochoric_heat_capacity_J_per_K_mol_atoms": {"50 K": 9.1, "100 K": 16.1, "200 K": 21.2, "298 K": 22.9, "600 K": 24.4, "1000 K": 24.7}, "isochoric_specific_heat_at_298_K_J_per_g_K": 0.285, "mean_on_site_force_constant_N_per_m": {"Ba": 97, "Zn": 114, "O": 132, "Te": 97, "Se": 79}, "rms_displacement_along_one_axis_at_298_K_Å": {"Ba": 0.101, "Zn": 0.114, "O": 0.107, "Te": 0.101, "Se": 0.098}, "rms_displacement_along_one_axis_at_0_K_Å": {"Ba": 0.039, "Zn": 0.049, "O": 0.061, "Te": 0.039, "Se": 0.044}, "rms_displacement_by_axis_at_298_K_Å": {"Ba": {"c": 0.108, "perpendicular to c": 0.097}, "Zn": {"c": 0.101, "perpendicular to c": 0.12}, "O": {"c": 0.102, "perpendicular to c": 0.11}, "Te": {"c": 0.099, "perpendicular to c": 0.101}, "Se": {"c": 0.098, "perpendicular to c": 0.098}}}, "ground_state": {"method": "r²SCAN", "program": "our DFT code", "energy_above_hull_meV_per_atom": 43, "magnetic_order": "none"}, "repeats": [{"of": "harmonic phonons", "report": ["VASP repeated the harmonic phonons with r²SCAN, on our DFT code's structure, at all its wavevectors. The Born charges and ε∞ are our DFT code's.", "Stability of the harmonic phonons in r²SCAN: no mode is imaginary at the wavevectors that were calculated, and the interpolation finds none between them, though it can miss a weak instability to a uniform strain.", "At Γ the optical modes are at 42 (×2), 62 (×2), 77 (×2), 78, 108, 121, 131 (×2), 150 (×2), 178, 183, 279 (×2), 281 (×2), 530 and 586 cm⁻¹. That is without the field of a longitudinal wave, with which the highest is 589 cm⁻¹. No mode elsewhere is higher.", "On the zone's boundary, where a wave doubles the cell, the lowest mode at each point is 26 cm⁻¹ at A, 47 cm⁻¹ at M and 48 cm⁻¹ at L. The softest has 40% of its kinetic energy on Ba, 31% on Te and 20% on Zn, and moves the atoms mostly perpendicular to c.", "Branches, with each element's share of their kinetic energy: 16 from 0 to 168 cm⁻¹ (35% Ba, 29% Zn, 17% Te, 17% Se); 2 from 178 to 187 cm⁻¹ (53% Zn, 15% Ba, 14% Se, 12% Te); 4 from 266 to 358 cm⁻¹ (95% O); 2 from 502 to 589 cm⁻¹ (86% O, 13% Zn). The widest gap between them spans 144 cm⁻¹. The lowest gap runs from 168 to 178 cm⁻¹, and the frequency of its upper edge is 1.06 times that of its lower edge.", "The mean frequency is 178 cm⁻¹. By element it is 98 for Ba, 145 for Zn, 354 for O, 105 for Te and 125 for Se. At 298 K the root-mean-square displacement along one axis, averaged over all directions, is 0.101 Å for Ba, 0.114 Å for Zn, 0.107 Å for O, 0.100 Å for Te and 0.098 Å for Se. On a superlattice under 10 Å across they may be off by 5% or more, since it has few of the long waves on which they rest.", "The zero-point energy is 33.1 meV per atom, and the vibrational free energy, with it, is −27 meV per atom at 298 K, −167 at 600 K and −413 at 1000 K. At 298 K the entropy is 35.8 and the heat capacity at constant volume 22.9 J/(K·mol of atoms), which is 92% of 3R. These leave out anharmonicity and thermal expansion.", "For this check both codes moved the atoms by about 0.025 Å, and not the first run's 0.003, so our test by energy that the electrons kept their state is looser. VASP's energy at rest isn't tested, since the codes' energies can't be compared.", "VASP repeated the forces on our DFT code's structure."], "run_times": {"this_calculation": ["Our DFT code, r²SCAN single point, 56 runs: from 9 s (8 atoms, 256 k-points) to 38 s (16 atoms, 128 k-points) on 16 vCPUs, summing to 18 min.", "phonopy, phonon spectrum and thermal properties from given force constants (8 atoms): 3 s on 4 vCPUs (AMD EPYC)."]}}], "notes_on_the_results": {"notes": ["The zone's boundary is listed only where a wave doubles the cell. The softest mode there has 40% of its kinetic energy on Ba, 31% on Te and 20% on Zn, and moves the atoms mostly perpendicular to c."]}, "run_times": {"this_property": ["Our DFT code, r²SCAN single point (8 atoms, 256 k-points): 16 s on 4 vCPUs (AMD EPYC).", "Our DFT code, r²SCAN single point, 56 runs: from 8 s (8 atoms, 256 k-points) to 44 s (16 atoms, 128 k-points) on 16 vCPUs, summing to 18 min.", "Our DFT code, r²SCAN DFPT permittivity and Born charges with their ground state (8 atoms, 144 k-points, further k-points of its own for the field's response): 22 s on 16 vCPUs (AMD EPYC).", "phonopy, phonon spectrum and thermal properties from given force constants (8 atoms): 3 s on 4 vCPUs (Intel Xeon).", "phonopy, phonon density of states from given force constants (8 atoms): 2 s on 4 vCPUs (Intel Xeon).", "phonopy, phonon dispersion from given force constants (8 atoms): 1 s on 4 vCPUs (Intel Xeon).", "Together these used 5.0 vCPU-hours."]}}